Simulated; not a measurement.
{"material": "amorphous SiO₂/largely crystalline HfO₂ with an oxide layer of 50% Ce and 50% Po", "family": "dipole layers between amorphous silica and largely crystalline hafnia", "design": {"dopant": "Ce", "codopant": "Po", "share": 50}, "added_cations_1e14_per_cm2": {"Ce": 3.63, "Po": 3.63}, "method": "Learned potentials made this structure. NEP89 quenched the two films, and PET-MAD relaxed them, and then, with every mass set to 25 u, melted the middle of the stack at 5000 K, held it at 3200 K for 4.5 ps, cooled it to 1400 K in 9 ps and then to 100 K, and relaxed it. r²SCAN at 500 eV (PAW, Γ point, dipole correction) then relaxed it for up to 12 steps, towards 0.12 eV/Å. Atoms tagged 0 stayed where the potentials put them, and those tagged 2 moved as one body. The undoped stacks' and crystalline oxides' values were calculated beforehand in the DFT code, with the same PAW files. A threshold shift is the vacuum step of a blank, which is the same stack with a layer of HfO₂, less this stack's.", "check_against_measurements": "This method missed its check: for six elements, differences between mean shifts were 0.32 V off, where 0.25 was allowed and predicting no change gives 0.44. That supports a large change's direction, and not its size. The other quantities are unchecked. No measured shift was compared for Ce. No measured shift was compared for Po.", "limits": "There is no silicon channel, gate metal or fixed charge, and the layer was put at the interface by hand. The potentials have no explicit long-range electrostatics. PET-MAD's energies favour large dipoles more than r²SCAN's do, so it probably exaggerates differences between layers. The slab's free faces can set its gap. The melt's height is fixed by an assumed volume for each oxide, which the added thickness mostly repeats.", "note": "This is one small glass. Its step scatters from glass to glass by 0.6 to 1.2 V, depending on the layer, so only the mean of many is a prediction. A state's shares are as the DFT code divides it among the atoms, and another division would give other shares.", "zero_of_the_shifts": "The blank only adds HfO₂ to HfO₂, which should shift nothing, yet its vacuum step lies 0.26 ± 0.05 V from that of the stack with no layer, for an unknown cause. So the zero of these shifts is unsure by about that much, and those from the blank were mostly more negative than the measured ones.", "threshold_shift_of_all_cells_V": {"mean": -0.741, "standard_error": 0.06, "cells": 122, "mean_from_the_stack_with_no_layer": -0.474}, "r2SCAN": {"vacuum_step_hafnia_less_silica_eV": 0.017, "slab_gap_eV": 0.645, "highest_filled_state_shares": {"O": 0.96, "Si": 0.0, "Hf": 0.04, "Po": 0.0, "Ce": 0.0}, "lowest_empty_state_shares": {"O": 0.04, "Si": 0.0, "Hf": 0.0, "Po": 0.0, "Ce": 0.96}, "threshold_shift_V": -1.015, "largest_force_left_eV_per_angstrom": 0.112, "dopants": {"Ce": {"effective_coordination_number": 5.45, "oxygen_bond_angstrom": 2.274, "share_of_its_oxygens_on_Si": 0.17, "share_of_its_oxygens_on_Hf": 0.67}, "Po": {"effective_coordination_number": 3.57, "oxygen_bond_angstrom": 2.057, "share_of_its_oxygens_on_Si": 0.23, "share_of_its_oxygens_on_Hf": 0.46}}, "Si_O_Si_bridges": 42, "oxygens_on_one_Si": 12, "O_O_bonds": 0}, "structure_from_the_learned_potentials": {"cell_angstrom": [10.5, 10.5, 30.0], "elements": "O O Si Si Si Si O Si O O O Si O O O O O O O O Si Si Si Si O O O O O O O Si O O O O O O Si O Si O O O Si Si Si Si O O Si Si Si O O O Si O O O O O O Si Si Si O O O O O O Hf O O O Hf O Hf O O Hf Hf O Hf O O O O Hf O Hf Hf O O O O O O O O O O O O O O O O Hf O O Hf Hf O Hf O O O O Hf Hf Hf O Hf Hf Hf Hf O O O O O O Hf O O O O Hf Hf O O Hf O Po Ce O O O O Ce O O O O O Po Po O O Po Ce O O O O Ce", "tags": "010000111110011101010010010000100010011011011011111011111011000100110000112111222221222122211122112221212111111212222112121212211211222112112121111111111111111111111111", "positions_angstrom": [[1.488, 1.186, 7.16], [3.336, 6.03, 12.566], [5.208, 3.607, 6.504], [2.001, 6.512, 8.725], [0.108, 1.765, 7.855], [2.524, 10.424, 6.934], [0.046, 3.683, 11.432], [6.75, 2.392, 10.794], [2.383, 3.149, 11.116], [0.722, 1.138, 11.881], [3.445, 1.228, 10.243], [10.142, 4.735, 8.155], [2.964, 9.984, 8.453], [9.334, 10.286, 10.736], [4.706, 9.602, 10.404], [5.449, 9.249, 13.002], [0.076, 7.246, 5.361], [4.054, 0.187, 15.309], [6.92, 10.474, 6.373], [5.142, 7.273, 11.207], [5.449, 0.636, 6.707], [6.545, 5.991, 6.646], [3.844, 6.318, 11.071], [3.738, 6.014, 6.369], [5.057, 3.62, 8.121], [6.784, 3.76, 9.937], [7.717, 6.801, 5.89], [5.443, 2.107, 6.027], [2.614, 6.814, 5.537], [1.752, 9.341, 6.002], [2.568, 6.914, 10.196], [5.653, 4.68, 9.184], [9.348, 0.839, 7.345], [1.266, 7.563, 7.729], [7.146, 9.022, 11.064], [9.539, 5.99, 7.334], [3.376, 6.123, 7.954], [5.273, 2.467, 11.466], [9.605, 4.957, 11.06], [9.103, 8.836, 6.476], [5.586, 8.786, 11.462], [0.418, 1.912, 9.439], [10.342, 3.314, 7.374], [7.894, 2.297, 11.926], [8.228, 3.381, 13.069], [9.23, 7.217, 6.29], [3.686, 2.226, 11.502], [0.705, 6.696, 17.583], [4.508, 5.074, 10.247], [9.218, 4.671, 9.505], [0.912, 2.442, 10.884], [4.172, 0.146, 9.332], [10.394, 7.448, 12.551], [8.478, 4.798, 12.236], [10.23, 6.45, 11.241], [9.363, 10.475, 13.502], [10.192, 10.349, 12.113], [7.96, 9.428, 8.57], [3.373, 1.857, 13.057], [7.103, 1.013, 10.01], [6.523, 4.466, 6.078], [3.907, 4.44, 5.941], [3.986, 0.092, 6.187], [7.88, 10.082, 10.074], [1.427, 7.761, 6.112], [8.323, 10.082, 7.143], [6.953, 3.61, 14.012], [0.556, 8.928, 12.168], [5.176, 6.732, 6.179], [1.083, 5.178, 8.765], [6.45, 5.825, 8.297], [5.37, 0.556, 8.326], [7.89, 2.989, 19.31], [5.68, 5.329, 21.003], [7.534, 4.277, 22.817], [8.936, 7.739, 13.191], [9.722, 9.495, 18.735], [9.456, 10.434, 20.923], [7.535, 8.058, 24.196], [0.54, 6.811, 22.614], [4.035, 4.283, 22.826], [5.785, 5.394, 23.1], [4.033, 8.061, 24.202], [4.378, 6.572, 15.533], [5.785, 0.15, 23.109], [0.535, 4.282, 22.826], [9.284, 1.512, 24.589], [6.164, 2.658, 20.174], [2.284, 1.517, 24.596], [4.035, 2.813, 24.22], [5.785, 1.514, 24.586], [7.553, 6.291, 20.394], [0.556, 1.329, 20.462], [2.255, 0.257, 20.944], [2.285, 9.209, 24.633], [2.285, 3.962, 24.639], [1.783, 2.981, 20.413], [0.33, 0.622, 18.613], [9.281, 3.957, 24.638], [0.538, 9.536, 22.816], [4.027, 1.564, 22.633], [5.561, 10.49, 21.001], [2.283, 6.767, 24.58], [6.034, 7.766, 20.475], [7.533, 1.559, 22.631], [4.648, 6.803, 18.135], [7.922, 2.164, 17.468], [7.595, 4.871, 19.049], [9.938, 6.685, 16.557], [3.825, 5.274, 17.057], [0.568, 8.114, 18.331], [4.023, 6.812, 22.616], [6.904, 0.129, 17.283], [0.537, 8.059, 24.201], [5.787, 9.205, 24.628], [2.285, 0.155, 23.114], [7.535, 9.532, 22.81], [2.408, 5.509, 21.001], [7.949, 4.545, 16.365], [4.033, 9.536, 22.816], [3.882, 10.101, 19.833], [0.535, 2.812, 24.221], [6.707, 3.043, 15.917], [9.286, 6.762, 24.568], [0.618, 4.65, 20.377], [9.285, 5.393, 23.1], [2.284, 5.399, 23.105], [7.2, 9.432, 20.535], [3.795, 1.615, 19.067], [5.788, 3.959, 24.639], [9.342, 5.5, 21.032], [2.113, 6.568, 16.752], [5.783, 6.765, 24.567], [0.536, 1.564, 22.634], [7.535, 2.81, 24.217], [2.731, 8.465, 14.799], [9.727, 2.95, 20.144], [9.284, 9.202, 24.626], [3.808, 4.657, 19.001], [4.16, 6.574, 20.221], [9.286, 0.149, 23.109], [3.26, 8.277, 19.948], [7.533, 6.806, 22.612], [2.663, 6.466, 14.381], [5.003, 3.894, 16.375], [1.418, 3.033, 14.209], [4.192, 3.184, 20.542], [5.471, 1.517, 16.945], [7.43, 7.184, 15.253], [1.456, 0.841, 14.645], [0.77, 6.654, 13.656], [9.648, 1.135, 15.684], [3.038, 10.113, 17.748], [7.837, 0.11, 19.07], [8.938, 9.853, 16.845], [0.645, 5.431, 18.598], [9.496, 2.932, 13.998], [3.433, 1.47, 17.006], [2.988, 10.214, 13.691], [7.526, 1.025, 15.286], [8.483, 8.018, 19.711], [8.849, 5.813, 15.107], [4.31, 8.464, 16.734], [6.224, 9.241, 15.945], [0.614, 2.745, 16.046], [2.553, 4.525, 15.158], [5.495, 9.631, 18.43], [7.483, 9.08, 14.201]]}, "structure_after_r2SCAN": {"cell_angstrom": [10.5, 10.5, 30.0], "elements": "O O Si Si Si Si O Si O O O Si O O O O O O O O Si Si Si Si O O O O O O O Si O O O O O O Si O Si O O O Si Si Si Si O O Si Si Si O O O Si O O O O O O Si Si Si O O O O O O Hf O O O Hf O Hf O O Hf Hf O Hf O O O O Hf O Hf Hf O O O O O O O O O O O O O O O O Hf O O Hf Hf O Hf O O O O Hf Hf Hf O Hf Hf Hf Hf O O O O O O Hf O O O O Hf Hf O O Hf O Po Ce O O O O Ce O O O O O Po Po O O Po Ce O O O O Ce", "tags": "010000111110011101010010010000100010011011011011111011111011000100110000112111222221222122211122112221212111111212222112121212211211222112112121111111111111111111111111", "positions_angstrom": [[1.488, 1.186, 7.16], [3.273, 5.995, 12.535], [5.208, 3.607, 6.504], [2.001, 6.512, 8.725], [0.108, 1.765, 7.855], [2.524, 10.424, 6.934], [0.068, 3.707, 11.43], [6.764, 2.402, 10.789], [2.395, 3.16, 11.066], [0.729, 1.155, 11.873], [3.462, 1.211, 10.266], [10.142, 4.735, 8.155], [2.964, 9.984, 8.453], [9.332, 10.29, 10.732], [4.696, 9.557, 10.36], [5.431, 9.307, 12.963], [0.076, 7.246, 5.361], [4.07, 0.216, 15.246], [6.92, 10.474, 6.373], [5.128, 7.265, 11.258], [5.449, 0.636, 6.707], [6.545, 5.991, 6.646], [3.832, 6.312, 11.072], [3.738, 6.014, 6.369], [5.057, 3.62, 8.121], [6.795, 3.766, 9.927], [7.717, 6.801, 5.89], [5.443, 2.107, 6.027], [2.614, 6.814, 5.537], [1.752, 9.341, 6.002], [2.577, 6.931, 10.184], [5.653, 4.68, 9.184], [9.348, 0.839, 7.345], [1.266, 7.563, 7.729], [7.134, 9.022, 11.047], [9.539, 5.99, 7.334], [3.376, 6.123, 7.954], [5.287, 2.474, 11.45], [9.615, 4.975, 11.048], [9.103, 8.836, 6.476], [5.573, 8.787, 11.446], [0.407, 1.916, 9.438], [10.342, 3.314, 7.374], [7.922, 2.322, 11.911], [8.234, 3.411, 13.059], [9.23, 7.217, 6.29], [3.695, 2.247, 11.494], [0.683, 6.709, 17.526], [4.512, 5.078, 10.246], [9.22, 4.666, 9.502], [0.921, 2.457, 10.871], [4.172, 0.146, 9.332], [10.356, 7.468, 12.523], [8.49, 4.822, 12.223], [10.23, 6.474, 11.203], [9.382, 10.516, 13.492], [10.199, 10.363, 12.107], [7.96, 9.428, 8.57], [3.371, 1.899, 13.036], [7.108, 1.016, 10.011], [6.523, 4.466, 6.078], [3.907, 4.44, 5.941], [3.986, 0.092, 6.187], [7.879, 10.082, 10.071], [1.427, 7.761, 6.112], [8.323, 10.082, 7.143], [6.941, 3.617, 13.974], [0.556, 8.94, 12.16], [5.176, 6.732, 6.179], [1.083, 5.178, 8.765], [6.45, 5.825, 8.297], [5.37, 0.556, 8.326], [7.907, 2.882, 19.311], [5.688, 5.287, 20.894], [7.56, 4.258, 22.718], [8.887, 7.787, 13.107], [9.732, 9.505, 18.738], [9.553, 10.364, 20.784], [7.56, 8.039, 24.097], [0.565, 6.793, 22.516], [4.06, 4.264, 22.728], [5.811, 5.375, 23.002], [4.058, 8.042, 24.103], [4.332, 6.568, 15.447], [5.81, 0.131, 23.01], [0.56, 4.263, 22.728], [9.31, 1.493, 24.49], [6.152, 2.598, 20.109], [2.309, 1.498, 24.497], [4.06, 2.794, 24.121], [5.81, 1.495, 24.488], [7.566, 6.236, 20.293], [0.597, 1.335, 20.364], [2.277, 0.244, 20.846], [2.31, 9.19, 24.534], [2.31, 3.943, 24.541], [1.811, 2.975, 20.3], [0.31, 0.668, 18.479], [9.306, 3.939, 24.539], [0.563, 9.517, 22.718], [4.052, 1.545, 22.534], [5.576, 10.438, 20.9], [2.309, 6.748, 24.481], [6.03, 7.721, 20.38], [7.559, 1.541, 22.532], [4.648, 6.772, 18.038], [7.957, 2.177, 17.406], [7.631, 4.754, 19.008], [9.889, 6.687, 16.531], [3.777, 5.254, 16.979], [0.567, 8.131, 18.269], [4.048, 6.793, 22.517], [6.904, 0.14, 17.254], [0.562, 8.04, 24.102], [5.812, 9.186, 24.529], [2.31, 0.136, 23.015], [7.56, 9.513, 22.711], [2.437, 5.482, 20.902], [7.823, 4.626, 16.337], [4.058, 9.518, 22.718], [3.885, 10.072, 19.779], [0.56, 2.794, 24.122], [6.673, 3.067, 15.882], [9.311, 6.743, 24.469], [0.632, 4.641, 20.309], [9.31, 5.374, 23.001], [2.31, 5.38, 23.006], [7.199, 9.368, 20.481], [3.805, 1.569, 18.999], [5.813, 3.94, 24.54], [9.359, 5.502, 20.929], [2.071, 6.577, 16.655], [5.808, 6.746, 24.468], [0.562, 1.545, 22.535], [7.56, 2.792, 24.118], [2.686, 8.488, 14.691], [9.749, 2.929, 20.131], [9.309, 9.184, 24.527], [3.784, 4.627, 18.889], [4.16, 6.551, 20.142], [9.312, 0.13, 23.011], [3.264, 8.247, 19.829], [7.558, 6.787, 22.514], [2.603, 6.49, 14.344], [4.917, 3.857, 16.251], [1.341, 3.033, 14.198], [4.187, 3.182, 20.485], [5.488, 1.533, 16.922], [7.416, 7.274, 15.234], [1.461, 0.871, 14.653], [0.688, 6.649, 13.641], [9.659, 1.152, 15.776], [3.036, 10.079, 17.66], [7.817, 0.142, 19.058], [8.915, 9.867, 16.823], [0.66, 5.438, 18.529], [9.506, 3.013, 14.01], [3.456, 1.446, 16.988], [2.972, 10.261, 13.683], [7.557, 1.068, 15.241], [8.457, 7.991, 19.585], [8.765, 5.855, 15.114], [4.34, 8.45, 16.676], [6.223, 9.318, 15.848], [0.624, 2.778, 16.057], [2.477, 4.524, 15.082], [5.504, 9.592, 18.324], [7.467, 9.156, 14.143]]}, "run_times": ["melt and quench of 2 cells with the learned potential PET-MAD, 64 runs (168 atoms): 2,161 to 6,933 s each on 4 vCPUs (AMD EPYC, Intel Xeon).", "r²SCAN relaxation, 127 runs (168 atoms): 713 to 6,654 s each on 16 vCPUs (AMD EPYC, Intel Xeon).", "HSE06 single point, 4 runs (168 atoms): 959 to 1,657 s each on 16 vCPUs (AMD EPYC, Intel Xeon).", "r²SCAN relaxation, with no result as it passed its time limit: 21,604 s on 16 vCPUs (Intel Xeon)."]}